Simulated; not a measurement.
{"formula": "La5ZnAl4", "space_group": "P4/mmm", "property": "relaxed structure and formation energy", "method": {"name": "r²SCAN", "program": "dft", "known_error": "On alloys and other crystals with few anions or none in our tests, it missed measured formation enthalpies by 0.05 eV per atom and volumes by 1.5% on average. Its competing phases and elements may have used any of our builds. Put on one zero, their energies agreed within 0.13 meV per atom in nine of ten, but about one magnetic run in fifty ended in another state."}, "notes": ["The hull is built from a list of measured and predicted phases of these elements, in the same method. Most of those were relaxed by a learned potential and then loosely by DFT, which in a few left the potential's cell as it was.", "The states at the Fermi level are averaged over about 0.1 eV.", "A label such as La1 counts that element's sites, in the structure's order.", "The formation energy is relative to double hcp La, hcp Zn and fcc Al.", "Our list of phases has no other structure of this formula, so none was compared."], "structure": {"cell": {"a": 3.78, "c": 19.258}, "sites": [["La", "1a", 0, 0, 0], ["La", "2g", 0, 0, 0.2009], ["La", "2g", 0, 0, 0.4024], ["Zn", "1d", 0.5, 0.5, 0.5], ["Al", "2h", 0.5, 0.5, 0.1001], ["Al", "2h", 0.5, 0.5, 0.3029]], "relaxed_in": "r²SCAN", "before_relaxation": {"source": "a calculated one from the Alexandria database", "space_group": "P4/mmm", "cell": {"a": 3.773, "c": 19.191}, "sites": [["La", "1a", 0, 0, 0], ["La", "2g", 0, 0, 0.2006], ["La", "2g", 0, 0, 0.4013], ["Zn", "1d", 0.5, 0.5, 0.5], ["Al", "2h", 0.5, 0.5, 0.1], ["Al", "2h", 0.5, 0.5, 0.3024]]}}, "values": {"formation_energy_eV_per_atom": -0.367, "energy_above_hull_meV_per_atom": 71, "cohesive_energy_eV_per_atom": 3.92, "band_gap_eV": 0.0, "states_at_fermi_level_per_eV_per_atom": 0.62, "unenhanced_sommerfeld_coefficient_mJ_per_K2_per_mol_of_atoms": 1.45, "density_g_per_cm3": 5.24, "volume_Å3_per_atom": 27.52, "magnetic_order": "none", "dimensions_of_bonding": 3, "is_polar": false, "nearest_neighbours_Å": {"La–Zn": 3.27, "La–Al": 3.29}, "neighbours": {"La1": "8 Al at 3.30 Å and 6 La (4 at 3.78 and 2 at 3.87 Å)", "La2": "8 Al (4 at 3.30 and 4 at 3.32 Å) and 6 La (4 at 3.78, 1 at 3.87 and 1 at 3.88 Å)", "La3": "4 Zn at 3.27 Å, 4 Al at 3.29 Å and 6 La (1 at 3.76, 4 at 3.78 and 1 at 3.88 Å)", "Zn": "8 La at 3.27 Å [cube]", "Al1": "8 La at 3.30 Å", "Al2": "8 La (4 at 3.29 and 4 at 3.32 Å)"}, "shortest_distances_of_other_pairs_Å": {"Zn–Zn": 3.78, "Al–Al": 3.78, "Zn–Al": 3.8}, "lowest_mixture_of_other_formulas": [{"formula": "LaAl", "space_group": "Cmcm", "share_of_atoms": 0.8, "formation_energy_eV_per_atom": -0.466, "structure_is_from": "the Materials Project"}, {"formula": "LaZn", "space_group": "Pm-3m", "share_of_atoms": 0.2, "formation_energy_eV_per_atom": -0.329, "structure_is_from": "the Materials Project"}], "energy_above_that_mixture_meV_per_atom": 71}, "notes_on_the_results": {"notes": ["DFT reaches this structure both by itself and after a learned potential has taken the relaxation's first steps. No distortion of lower symmetry was looked for, except any that an order of spins or orbitals brings, so the crystal may be unstable against one.", "No lower state came from starting with parallel or opposed spins."]}, "run_times": {"relaxation_and_ground_state": ["The learned potential PET-MAD, first guess at the structure, which DFT may not use (10 atoms): 18 s on 4 vCPUs (AMD EPYC).", "r²SCAN single point, 10 runs (10 atoms): from 11 s (128 k-points, light settings) to 36 s (128 k-points, spin-polarised, light settings) on 4 vCPUs (AMD EPYC), summing to 3.4 min.", "r²SCAN single point, 4 runs (20 atoms, spin-polarised, light settings): from 10 s to 13 s (both of those: 64 k-points) on 16 vCPUs (AMD EPYC), summing to 46 s.", "r²SCAN relaxation, 3 runs (10 atoms, 144 k-points): from 10 s (2 steps) to 23 s (spin-polarised, 8 steps) on 16 vCPUs (AMD EPYC), summing to 52 s.", "r²SCAN relaxation (10 atoms, 50 k-points, 3 steps): 12 s on 4 vCPUs (AMD EPYC).", "r²SCAN single point with band energies (10 atoms, 162 k-points, bands at 111 k-points): 13 s on 16 vCPUs (AMD EPYC).", "Together these used 45 vCPU-minutes."]}}